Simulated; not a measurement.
{"formula": "Hf4GeSe5", "space_group": "C2/m", "property": "relaxed structure and formation energy", "method": {"name": "r²SCAN", "program": "dft", "known_error": "On compounds other than oxides and halides in our tests, it missed measured formation enthalpies by 0.06 eV per atom and volumes by 1.6% on average. Its competing phases and elements may have used any of our builds. Put on one zero, their energies agreed within 0.13 meV per atom in nine of ten, but about one magnetic run in fifty ended in another state."}, "notes": ["A learned potential took the relaxation's first steps, and DFT finished it. No distortion of lower symmetry was looked for, except any that an order of spins or orbitals brings, so the crystal may be unstable against one.", "The values with spin–orbit coupling rest on a further run, with no atom moved. All the others leave it out.", "The hull is built from a list of measured and predicted phases of these elements, in the same method. Most of those were relaxed by a learned potential and then loosely by DFT, which in a few left the potential's cell as it was.", "In our tests the cohesive energies of 22 transition metals missed by 0.4 eV per atom on average, and a compound carries its elements' errors in proportion.", "The states at the Fermi level are averaged over about 0.1 eV.", "A label such as Hf1 counts that element's sites, in the structure's order.", "The formation energy is relative to hcp Hf, diamond Ge and trigonal Se.", "Our list of phases has no other structure of this formula, so none was compared."], "structure": {"cell": {"a": 16.445, "b": 3.767, "c": 7.665, "beta": 102.09}, "sites": [["Hf", "4i", 0.1645, 0, 0.0814], ["Hf", "4i", 0.4977, 0, 0.7568], ["Ge", "2a", 0, 0, 0], ["Se", "2c", 0, 0, 0.5], ["Se", "4i", 0.3316, 0, 0.175], ["Se", "4i", 0.3336, 0, 0.6726]], "relaxed_in": "r²SCAN", "before_relaxation": {"source": "a calculated one from the Alexandria database", "space_group": "C2/m", "cell": {"a": 16.494, "b": 3.764, "c": 7.711, "beta": 101.74}, "sites": [["Hf", "4i", 0.1648, 0, 0.0791], ["Hf", "4i", 0.4977, 0, 0.7565], ["Ge", "2a", 0, 0, 0], ["Se", "2c", 0, 0, 0.5], ["Se", "4i", 0.3314, 0, 0.1782], ["Se", "4i", 0.3336, 0, 0.6733]]}}, "values": {"formation_energy_eV_per_atom": -1.315, "energy_above_hull_meV_per_atom": 41, "cohesive_energy_eV_per_atom": 5.51, "band_gap_eV": 0.0, "states_at_fermi_level_per_eV_per_atom": 0.3, "unenhanced_sommerfeld_coefficient_mJ_per_K2_per_mol_of_atoms": 0.71, "density_g_per_cm3": 8.45, "volume_Å3_per_atom": 23.22, "magnetic_order": "none", "formation_energy_with_spin_orbit_eV_per_atom": -1.311, "band_gap_with_spin_orbit_eV": 0.0, "states_at_fermi_level_with_spin_orbit_per_eV_per_atom": 0.3, "dimensions_of_bonding": 3, "is_polar": false, "nearest_neighbours_Å": {"Hf–Ge": 2.64, "Hf–Se": 2.64}, "neighbours": {"Hf1": "1 Ge at 2.65 Å, 5 Se (2 at 2.66, 1 at 2.69 and 2 at 2.73 Å) and 8 Hf at 3.69 to 3.81 Å", "Hf2": "4 Se (1 at 2.64, 2 at 2.73 and 1 at 2.75 Å), 2 Ge at 2.64 Å and 7 Hf at 3.69 to 3.80 Å", "Ge": "6 Hf (4 at 2.64 and 2 at 2.65 Å) [octahedron]", "Se1": "4 Hf at 2.73 Å", "Se2": "4 Hf (1 at 2.69, 2 at 2.73 and 1 at 2.75 Å)", "Se3": "3 Hf (1 at 2.64 and 2 at 2.66 Å)"}, "shortest_distances_of_other_pairs_Å": {"Ge–Ge": 3.77}, "lowest_mixture_of_other_formulas": [{"formula": "HfSe2", "space_group": "P-3m1", "share_of_atoms": 0.75, "formation_energy_eV_per_atom": -1.554, "structure_is_from": "the Materials Project"}, {"formula": "Hf3Ge2", "space_group": "P4/mbm", "share_of_atoms": 0.25, "formation_energy_eV_per_atom": -0.759, "structure_is_from": "the Materials Project"}], "energy_above_that_mixture_meV_per_atom": 41}, "notes_on_the_results": {"notes": ["Through its 5 Se, Hf1 shares edges with 4 Hf, and corners with 5 Hf (Hf–Se–Hf 88 to 176°). Through its 4 Se, Hf2 shares an edge with 1 Hf, and corners with 9 Hf (Hf–Se–Hf 87 to 180°). That count leaves out Ge.", "No lower state came from starting with parallel spins."]}, "run_times": {"relaxation_and_ground_state": ["The learned potential PET-MAD, first guess at the structure, which DFT may not use (10 atoms): 10 s on 4 vCPUs (AMD EPYC).", "r²SCAN single point, 2 runs (10 atoms): 14 s (36 k-points, spin-polarised) and 29 s (160 k-points, light settings) on 4 vCPUs.", "r²SCAN single point, 3 runs (10 atoms): from 8 s to 10 s (both of those: 160 k-points, spin-polarised, light settings) on 16 vCPUs (AMD EPYC), summing to 27 s.", "r²SCAN relaxation, 2 runs (10 atoms): 12 s (200 k-points, 6 steps) and 21 s (450 k-points, 5 steps) on 16 vCPUs (AMD EPYC).", "r²SCAN single point with band energies (10 atoms, 192 k-points, bands at 282 k-points): 16 s on 16 vCPUs (AMD EPYC).", "r²SCAN single point with density of states (10 atoms, 96 k-points, 768-point k-mesh for the density of states): 10 s on 16 vCPUs (AMD EPYC).", "r²SCAN+SOC single point with density of states (10 atoms, 96 k-points, 768-point k-mesh for the density of states): 33 s on 16 vCPUs (AMD EPYC).", "Together these used 35 vCPU-minutes."]}}